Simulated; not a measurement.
{"formula": "KAs2F7", "space_group": "P2_1/c", "property": "band gap", "method": {"name": "HSE06, without phonons or spin–orbit coupling, but for the values that name the coupling", "program": "dft"}, "notes": ["HSE06's band edges were sought on its k-mesh, at points where the ground state's bands lie at or near their edges, and where its own levels pointed to a narrower gap. So a place that symmetry doesn't fix is usually taken from those bands, and is only rough.", "Coordinates of k are in the reciprocal axes of the conventional cell."], "structure": {"cell": {"a": 10.621, "b": 7.247, "c": 8.534, "beta": 110.52}, "sites": [["K", "4e", 0.0804, 0.1537, 0.2242], ["As", "4e", 0.2301, 0.6836, 0.1683], ["As", "4e", 0.4067, 0.1691, 0.1241], ["F", "4e", 0.064, 0.6813, 0.601], ["F", "4e", 0.1354, 0.5051, 0.214], ["F", "4e", 0.181, 0.6273, 0.9542], ["F", "4e", 0.2337, 0.2068, 0.0172], ["F", "4e", 0.3712, 0.4988, 0.2015], ["F", "4e", 0.3742, 0.117, 0.3066], ["F", "4e", 0.3852, 0.5629, 0.5541]], "relaxed_in": "r²SCAN+rVV10", "starting_structure": "a calculated one from the Materials Project"}, "values": {"band_gap_eV": 6.38, "gap_type": "indirect", "valence_top_at": "zone-boundary point k = (0.5, 0, 0)", "conduction_bottom_at": "near k = (0.49, 0.35, 0)", "least_direct_gap_eV": 6.43, "least_direct_gap_at": "zone-boundary point k = (0.5, 0, 0)", "band_gap_with_spin_orbit_eV": 6.37}, "ground_state": {"method": "r²SCAN+rVV10", "program": "dft", "energy_above_hull_meV_per_atom": 0, "band_gap_eV": 5.36, "magnetic_order": "none"}, "notes_on_the_results": {"notes": ["The gap with spin–orbit coupling is HSE06's, less the 0.01 eV that the coupling takes from the gap in r²SCAN on this structure."], "on_the_method": {"known_error": "In our tests on 19 halides to which it gave over 6 eV, HSE06 was 2 eV narrower than the measured gap on average."}}, "run_times": {"this_property": ["HSE06 single point with band energies (40 atoms, 12 k-points, bands at 7 k-points): 57 s on 16 vCPUs (AMD EPYC).", "r²SCAN single point (40 atoms, 18 k-points): 24 s on 4 vCPUs (AMD EPYC).", "r²SCAN single point (40 atoms, 72 k-points): 23 s on 16 vCPUs (AMD EPYC).", "r²SCAN single point with band energies, 3 runs (40 atoms, 18 k-points): from 16 s (bands at 15 k-points) to 31 s (bands at 57 k-points) on 16 vCPUs (AMD EPYC), summing to 74 s.", "r²SCAN+SOC single point with band energies (40 atoms, 18 k-points, with a search for the band edges over many further k-points): 33 s on 16 vCPUs (AMD EPYC).", "Together these used 51 vCPU-minutes.", "Of these, the runs added for a study of the band edges with spin–orbit coupling (methods run: r²SCAN, r²SCAN+SOC) used 36 vCPU-minutes.", "A calculation may also rest on runs that weren't added for it."]}}